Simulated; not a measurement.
{"formula": "GaAlAsP", "space_group": "R3m", "property": "Seebeck coefficient against doping and temperature", "of": {"carriers": "holes"}, "method": {"name": "Boltzmann equation at a constant relaxation time, on r²SCAN's bands with spin–orbit coupling", "program": "The DFT code and BoltzTraP2 26.3.1", "known_error": "In our only tests with gaps over 1 eV in r²SCAN, on three oxides and TiCoSb, whose gaps reach 2.2 eV, it fell short of all 14 measured coefficients, typically by a third."}, "notes": ["BoltzTraP2 interpolated the bands from 442 k-points that symmetry leaves distinct, and misses further points near the edges by about 1 meV.", "Each mass is that of one parabolic band with as many holes and the same conductivity or Seebeck coefficient.", "The values without an axis are for grains of all orientations side by side.", "While one sign of carrier conducts, the coefficient depends on how the relaxation time changes with energy, and not on its length. The second set of values has scattering in proportion to the density of states, which in doped crystals missed measurements by more, nearly always falling short, and sometimes had the wrong sign.", "Doping only moves the Fermi level in the static crystal's bands, which is crude at 10²¹ per cm³. Phonon drag and polarons are left out, and whether the crystal can be so doped or so heated isn't calculated.", "The remaining notes are on the crystal's structure and ground state.", "The gap in r²SCAN is typically 20 to 30% too narrow, by our tests."], "caution": "Some of these results are doubtful; see the notes after them.", "structure": {"cell": {"a": 3.937, "c": 19.294}, "sites": [["Ga", "3a", 0, 0, 0], ["Al", "3a", 0, 0, 0.4957], ["As", "3a", 0, 0, 0.8729], ["P", "3a", 0, 0, 0.3728]], "relaxed_in": "r²SCAN", "starting_structure": "a calculated one from the Alexandria database"}, "values": {"net_doping_per_cm3": [1e+18, 1e+19, 1e+20, 1e+21], "seebeck_coefficient_microvolt_per_K": {"300 K": [464, 279, 135, 51], "600 K": [604, 408, 228, 93], "900 K": [678, 480, 289, 128]}, "seebeck_coefficient_with_scattering_by_density_of_states_microvolt_per_K": {"300 K": [344, 166, 67, 27], "600 K": [488, 296, 137, 53], "900 K": [573, 377, 198, 78]}, "seebeck_coefficient_by_axis_microvolt_per_K": {"a": {"300 K": [456, 271, 131, 49], "600 K": [596, 401, 222, 91], "900 K": [671, 474, 284, 126]}, "c": {"300 K": [502, 312, 150, 55], "600 K": [630, 434, 247, 99], "900 K": [697, 500, 306, 135]}}, "conductivity_over_relaxation_time_1e18_per_ohm_m_s": {"300 K": [0.054, 0.52, 4.8, 45], "600 K": [0.048, 0.48, 4.7, 45], "900 K": [0.046, 0.46, 4.6, 44]}, "conductivity_over_relaxation_time_by_axis_1e18_per_ohm_m_s": {"a": {"300 K": [0.066, 0.64, 5.6, 49], "600 K": [0.056, 0.56, 5.3, 48], "900 K": [0.052, 0.52, 5.1, 47]}, "c": {"300 K": [0.028, 0.28, 3.2, 38], "600 K": [0.032, 0.32, 3.4, 37], "900 K": [0.034, 0.34, 3.5, 37]}}, "undoped_seebeck_coefficient_microvolt_per_K": {"900 K": -302}, "undoped_seebeck_coefficient_with_scattering_by_density_of_states_microvolt_per_K": {"900 K": -320}, "undoped_seebeck_coefficient_by_axis_microvolt_per_K": {"a": {"900 K": -198}, "c": {"900 K": -506}}, "undoped_conductivity_over_relaxation_time_1e18_per_ohm_m_s": {"900 K": 0.00048}, "undoped_conductivity_over_relaxation_time_by_axis_1e18_per_ohm_m_s": {"a": {"900 K": 0.00048}, "c": {"900 K": 0.00049}}, "undoped_carriers_of_each_sign_per_cm3": {"900 K": 3800000000000000.0}, "fermi_level_below_the_valence_band_top_eV": {"300 K": [-0.06, 0.0, 0.09, 0.3], "600 K": [-0.2, -0.08, 0.05, 0.28], "900 K": [-0.37, -0.19, 0.0, 0.26]}, "conductivity_mass_in_electron_masses": {"300 K": [0.53, 0.54, 0.59, 0.63], "600 K": [0.59, 0.59, 0.6, 0.63], "900 K": [0.61, 0.61, 0.62, 0.64]}, "seebeck_mass_in_electron_masses": {"300 K": [0.79, 0.86, 1.1, 1.7], "600 K": [1.2, 1.2, 1.3, 1.7], "900 K": [1.4, 1.4, 1.4, 1.6]}, "highest_power_factor_over_relaxation_time_1e10_W_per_m_K2_s": {"300 K": 12, "600 K": 39, "900 K": 72}, "doping_at_that_power_factor_per_cm3": {"300 K": 9e+20, "600 K": 9e+20, "900 K": 1e+21}, "seebeck_coefficient_at_that_power_factor_microvolt_per_K": {"300 K": 54, "600 K": 99, "900 K": 128}, "with_a_coefficient_of_at_least_100_microvolt_per_K": {"highest_power_factor_over_relaxation_time_1e10_W_per_m_K2_s": {"300 K": 9.8, "600 K": 39}, "doping_at_that_power_factor_per_cm3": {"300 K": 2e+20, "600 K": 9e+20}, "seebeck_coefficient_at_that_power_factor_microvolt_per_K": {"300 K": 101, "600 K": 101}}, "gap_of_these_bands_eV": 1.61}, "ground_state": {"method": "r²SCAN", "program": "dft", "energy_above_hull_meV_per_atom": 32, "magnetic_order": "none"}, "notes_on_the_results": {"notes": ["The bands have a gap of 1.61 eV, against a gap of 1.69 eV without spin–orbit coupling.", "Within 0.3 eV of their top, the valence bands have maxima at Γ (one valley), at Γ (one valley, 0.05 eV lower) and at Γ (one valley, 0.24 eV lower).", "The undoped values hang on the gap, and the coefficient above all on the assumption that electrons and holes have the same relaxation time. At 900 K they hold only for a perfect crystal, since a real one's defects can outnumber so few carriers. At 300 and 600 K the gap is too wide for the sums to give them.", "The highest power factor is sought among the dopings of 10¹⁷ to 10²¹ per cm³ that give the coefficient the carriers' own sign, and leave the Fermi level within 0.5 eV of the gap. At 900 K it is still rising at one of those limits. At 300 and 600 K its coefficient is under 100 μV/K in size, so the carriers' own conduction of heat would leave a poor thermoelectric."]}, "run_times": {"this_property": ["r²SCAN+SOC single point with band energies, 2 runs (4 atoms, 108 k-points): 10 s (bands at 21 k-points) and 13 s (bands at 58 k-points) on 4 vCPUs.", "r²SCAN+SOC single point with band energies, 2 runs (4 atoms, 108 k-points): 8 s (bands at 196 k-points) and 12 s (bands at 199 k-points) on 16 vCPUs (AMD EPYC).", "BoltzTraP2, band interpolation and Boltzmann transport (4 atoms, 14 bands, 442 irreducible k-points): 32 s on 4 vCPUs (AMD EPYC).", "BoltzTraP2, band interpolation and search for valleys (4 atoms, 14 bands, 442 irreducible k-points): 29 s on 4 vCPUs (AMD EPYC).", "Together these used 11 vCPU-minutes."]}}